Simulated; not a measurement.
{"material": "amorphous Ti₀.₇Zr₀.₃O₂ on GaN", "family": "amorphous insulators on GaN and silicon carbide", "design": {"channel": "GaN", "host": "Ti", "guest": "Zr", "share": 0.3, "nitrogen": 0}, "what": "one cell of amorphous Ti₀.₇Zr₀.₃O₂", "formula": "Ti24Zr10O68", "method": "Quenched from the melt with the learned potential PET-MAD, which also gave the vibrations, and relaxed with its cell in r²SCAN (our DFT code). The gap with vibrations is from one snapshot, so its difference from the gap at rest is noisy. A gap is at Γ. It passes over one filled level for every 20 anions, and up to as many empty ones that are spread over fewer than ten atoms. The number of empty levels that are passed over is 1 in r²SCAN, 1 in HSE06, and in dielectric-dependent PBE0 1 at rest and 3 in the snapshot. So those four gaps may not all end on the same level. With 1 empty level passed over in each, and the same filled ones, the gaps would be 3.43, 4.61, 5.14 and 4.88 eV. Our DFT code is version 0.2.0, and VASP is version 6.6.1, in our patched build r10. PET-MAD gives forces in two ways, as the gradient of its energy and by a quicker direct prediction, which needn't agree with it. This cell was quenched with the gradient, and the glasses in the method's own check against measurements with the direct forces. The optical permittivity is from r²SCAN in VASP.", "check_against_measurements": {"summary": "Barriers for holes were compared with 18 photoemission values from three groups, mostly of simple oxides on GaN. A change of insulator within one group's values was 0.63 eV off, against 1.03 eV for predicting no change, but among the metal oxides alone it was hardly better than predicting no change. Barriers for electrons failed the same check (1.6 eV off, no better than no change), and oxynitrides, the interface's own dipole and the other properties are unchecked.", "properties": {"barrier for holes": {"bar": "missed, with an error in a change of 0.63 eV, where 0.5 was allowed and predicting no change gives 1.03", "least_change_taken_as_resolved": "0.65 eV"}}, "failed": {"barrier for electrons": "an error in a change of 1.63 eV, against a bar of 0.50 and 1.60 for predicting no change"}}, "known_limit": "Against 12 measured cases on GaN and SiC, ten of this method's conduction edges were within about 0.8 eV, as often high as low. MgO's was about 3 eV too low, and that of an oxide of Al and Ti 1.5 eV too high. So a change in the barrier for electrons between insulators was no better than predicting none.", "caveats": ["By our own rule, a cell is partly crystallised if its cations' strongest Bragg peak is over half a perfect crystal's. Glassy ones have 0.15 to 0.4 of it, and some lie between.", "The hybrid's gaps of these glasses can miss those of real films by about 2 eV either way. Silica's is 9.9 eV against a measured 8.9 (Afanas'ev and Stesmans, 2000), and MgO's barriers on GaN are 2.3 eV for holes and 0.1 for electrons, against a measured 1.2 and 2.8 (Supardan and colleagues, 2019)."], "quench_ps": 14.4, "partly_crystallised": false, "density_g_cm3": 3.737, "optical_permittivity_zz": 4.45, "gap_ev": {"r2scan": 3.43, "hse06": 4.613, "dielectric_dependent_pbe0": 5.136, "dielectric_dependent_pbe0_with_vibrations": 5.0}, "cations": {"Ti": {"anions_around": 5.042, "median_bond_angstrom": 1.897}, "Zr": {"anions_around": 6.1, "median_bond_angstrom": 2.098}}, "largest_force_left_ev_angstrom": 0.046, "structure_from_learned_potential": {"lattice_angstrom": [[11.186, 0.0, 0.0], [0.0, 11.186, 0.0], [0.0, 0.0, 11.186]], "sites_fractional": [["Ti", 0.2486, 0.7646, 0.5312], ["Ti", 0.0699, 0.5828, 0.1882], ["O", 0.8803, 0.3949, 0.3785], ["O", 0.3748, 0.4787, 0.4003], ["Zr", 0.0641, 0.4329, 0.9641], ["O", 0.5132, 0.4101, 0.6322], ["O", 0.2287, 0.1605, 0.5516], ["Ti", 0.9761, 0.0027, 0.9627], ["O", 0.9046, 0.3262, 0.9458], ["O", 0.3063, 0.2934, 0.2841], ["Ti", 0.43, 0.5274, 0.5481], ["O", 0.7558, 0.3033, 0.1672], ["O", 0.5122, 0.129, 0.257], ["Zr", 0.3401, 0.5283, 0.978], ["Zr", 0.6112, 0.7432, 0.3937], ["Ti", 0.8406, 0.3961, 0.5719], ["O", 0.5735, 0.5965, 0.5025], ["O", 0.0737, 0.7507, 0.1762], ["O", 0.6346, 0.3382, 0.9325], ["O", 0.9325, 0.2473, 0.6106], ["Ti", 0.4763, 0.5047, 0.2659], ["O", 0.9674, 0.0798, 0.4235], ["O", 0.4087, 0.4051, 0.8681], ["O", 0.6275, 0.0874, 0.9873], ["O", 0.3693, 0.6717, 0.5953], ["O", 0.9597, 0.7797, 0.5132], ["O", 0.0018, 0.4661, 0.5709], ["O", 0.5458, 0.9124, 0.4008], ["Ti", 0.5517, 0.3982, 0.806], ["O", 0.9226, 0.6303, 0.2806], ["Zr", 0.7547, 0.2349, 0.0055], ["Ti", 0.2429, 0.0367, 0.6564], ["O", 0.0312, 0.1216, 0.8723], ["Ti", 0.2837, 0.3166, 0.4515], ["Zr", 0.6914, 0.6473, 0.6653], ["O", 0.7979, 0.9388, 0.9091], ["O", 0.1037, 0.5128, 0.3323], ["O", 0.2586, 0.0588, 0.2547], ["O", 0.1214, 0.0106, 0.0458], ["Zr", 0.1393, 0.5115, 0.683], ["Ti", 0.9168, 0.2784, 0.7848], ["O", 0.5877, 0.8565, 0.0768], ["O", 0.7934, 0.1649, 0.8183], ["O", 0.5146, 0.6616, 0.2674], ["Ti", 0.7212, 0.942, 0.0654], ["O", 0.007, 0.8644, 0.8645], ["O", 0.1872, 0.8617, 0.6481], ["O", 0.5862, 0.9909, 0.7436], ["O", 0.1966, 0.5251, 0.8566], ["O", 0.1661, 0.2817, 0.0003], ["Ti", 0.6213, 0.0535, 0.3422], ["O", 0.4207, 0.935, 0.9074], ["Ti", 0.0195, 0.3553, 0.296], ["Ti", 0.5576, 0.2528, 0.5793], ["O", 0.6996, 0.3213, 0.5126], ["O", 0.2316, 0.8279, 0.3838], ["Ti", 0.9433, 0.7073, 0.8706], ["O", 0.428, 0.4644, 0.122], ["O", 0.5347, 0.2197, 0.7433], ["Ti", 0.4346, 0.8249, 0.0231], ["O", 0.8072, 0.7176, 0.7806], ["O", 0.3587, 0.1463, 0.0284], ["O", 0.1458, 0.64, 0.5356], ["O", 0.0017, 0.4291, 0.1484], ["O", 0.3152, 0.842, 0.1285], ["O", 0.6251, 0.8009, 0.5864], ["O", 0.1123, 0.2891, 0.4241], ["Ti", 0.0481, 0.1615, 0.528], ["Zr", 0.9979, 0.8616, 0.663], ["Ti", 0.5427, 0.9487, 0.5834], ["O", 0.19, 0.5344, 0.0843], ["O", 0.6054, 0.4189, 0.3088], ["O", 0.844, 0.9592, 0.665], ["O", 0.7691, 0.7788, 0.3381], ["O", 0.0713, 0.0389, 0.645], ["O", 0.4291, 0.2477, 0.4859], ["O", 0.8361, 0.8132, 0.0868], ["O", 0.6004, 0.5563, 0.781], ["O", 0.3841, 0.9598, 0.5973], ["O", 0.4181, 0.6813, 0.9543], ["Ti", 0.7347, 0.3263, 0.3236], ["Ti", 0.1946, 0.1366, 0.953], ["Ti", 0.8945, 0.0823, 0.2692], ["Zr", 0.1789, 0.8976, 0.2246], ["O", 0.9851, 0.2081, 0.2314], ["O", 0.0554, 0.3726, 0.7818], ["O", 0.9719, 0.594, 0.9811], ["O", 0.8067, 0.5672, 0.5462], ["O", 0.6065, 0.0907, 0.5204], ["O", 0.982, 0.9382, 0.2525], ["Ti", 0.7483, 0.013, 0.7763], ["Ti", 0.8978, 0.7912, 0.2314], ["O", 0.8647, 0.076, 0.0725], ["O", 0.7311, 0.9871, 0.2307], ["Ti", 0.3586, 0.1656, 0.2021], ["O", 0.0326, 0.6701, 0.7404], ["Zr", 0.9734, 0.6104, 0.4583], ["Zr", 0.4777, 0.0983, 0.8835], ["O", 0.2816, 0.1051, 0.8036], ["O", 0.2713, 0.4259, 0.5886], ["O", 0.7557, 0.1609, 0.3526], ["O", 0.8083, 0.3951, 0.7286]]}, "structure_after_r2scan": {"lattice_angstrom": [[11.178, -0.211, 0.026], [-0.211, 11.302, 0.066], [0.026, 0.066, 11.079]], "sites_fractional": [["Ti", 0.2483, 0.7681, 0.5325], ["Ti", 0.0636, 0.5867, 0.18], ["O", 0.8821, 0.3943, 0.3785], ["O", 0.3772, 0.4764, 0.3999], ["Zr", 0.0653, 0.4308, 0.9644], ["O", 0.5163, 0.412, 0.6324], ["O", 0.2271, 0.1558, 0.5477], ["Ti", 0.9748, 0.0033, 0.9637], ["O", 0.9054, 0.3219, 0.9467], ["O", 0.3071, 0.2935, 0.2826], ["Ti", 0.4302, 0.5276, 0.5491], ["O", 0.7569, 0.3009, 0.1671], ["O", 0.5153, 0.137, 0.2581], ["Zr", 0.3419, 0.5303, 0.9788], ["Zr", 0.6036, 0.7482, 0.3917], ["Ti", 0.8422, 0.3922, 0.5749], ["O", 0.5772, 0.6004, 0.5037], ["O", 0.0693, 0.754, 0.1716], ["O", 0.6285, 0.324, 0.9338], ["O", 0.9336, 0.2443, 0.6108], ["Ti", 0.4807, 0.5019, 0.2645], ["O", 0.966, 0.0766, 0.4256], ["O", 0.4158, 0.4157, 0.8653], ["O", 0.6273, 0.0809, 0.9919], ["O", 0.3699, 0.672, 0.5876], ["O", 0.9568, 0.7732, 0.5138], ["O", 0.003, 0.4654, 0.5713], ["O", 0.542, 0.9148, 0.4011], ["Ti", 0.5582, 0.4002, 0.8065], ["O", 0.9185, 0.6298, 0.2794], ["Zr", 0.7535, 0.2304, 0.0063], ["Ti", 0.2385, 0.0331, 0.6559], ["O", 0.0297, 0.1243, 0.8716], ["Ti", 0.2845, 0.3165, 0.4502], ["Zr", 0.699, 0.6525, 0.6587], ["O", 0.797, 0.9366, 0.9106], ["O", 0.1, 0.517, 0.3276], ["O", 0.262, 0.0592, 0.2548], ["O", 0.122, 0.0155, 0.0444], ["Zr", 0.1438, 0.5114, 0.6812], ["Ti", 0.9207, 0.2715, 0.7851], ["O", 0.5814, 0.855, 0.0817], ["O", 0.792, 0.1602, 0.8191], ["O", 0.5137, 0.6592, 0.2647], ["Ti", 0.7187, 0.9389, 0.0691], ["O", 0.0089, 0.8647, 0.8673], ["O", 0.1772, 0.8608, 0.6456], ["O", 0.5835, 0.9932, 0.7443], ["O", 0.2018, 0.5222, 0.8559], ["O", 0.1698, 0.287, 0.9975], ["Ti", 0.6196, 0.0576, 0.3445], ["O", 0.4162, 0.9391, 0.9082], ["Ti", 0.0213, 0.3579, 0.2966], ["Ti", 0.5552, 0.2549, 0.5797], ["O", 0.6995, 0.32, 0.5118], ["O", 0.2271, 0.8301, 0.3838], ["Ti", 0.9537, 0.7052, 0.8712], ["O", 0.4294, 0.4614, 0.1205], ["O", 0.5314, 0.2208, 0.7435], ["Ti", 0.4298, 0.8265, 0.0215], ["O", 0.8293, 0.7301, 0.7603], ["O", 0.3598, 0.1509, 0.0271], ["O", 0.1456, 0.6403, 0.5345], ["O", 0.999, 0.4274, 0.147], ["O", 0.3106, 0.841, 0.1282], ["O", 0.6215, 0.8044, 0.588], ["O", 0.1128, 0.2918, 0.4267], ["Ti", 0.048, 0.1588, 0.53], ["Zr", 0.986, 0.8595, 0.6629], ["Ti", 0.5378, 0.9481, 0.585], ["O", 0.19, 0.539, 0.0849], ["O", 0.6092, 0.4198, 0.3078], ["O", 0.8398, 0.962, 0.6604], ["O", 0.7661, 0.778, 0.3435], ["O", 0.0675, 0.0367, 0.6488], ["O", 0.4276, 0.2496, 0.4853], ["O", 0.8282, 0.8128, 0.0926], ["O", 0.6211, 0.5554, 0.7825], ["O", 0.3784, 0.9545, 0.5987], ["O", 0.418, 0.6848, 0.9502], ["Ti", 0.7349, 0.326, 0.3238], ["Ti", 0.196, 0.1419, 0.951], ["Ti", 0.8947, 0.0825, 0.2707], ["Zr", 0.1768, 0.8991, 0.2236], ["O", 0.9878, 0.2087, 0.2331], ["O", 0.0561, 0.3732, 0.7812], ["O", 0.976, 0.5926, 0.9863], ["O", 0.8088, 0.56, 0.5494], ["O", 0.5988, 0.0934, 0.521], ["O", 0.9805, 0.9389, 0.2518], ["Ti", 0.7466, 0.0097, 0.7763], ["Ti", 0.8953, 0.7905, 0.235], ["O", 0.8651, 0.0749, 0.0727], ["O", 0.7273, 0.9884, 0.2336], ["Ti", 0.3619, 0.1692, 0.202], ["O", 0.0453, 0.6666, 0.7487], ["Zr", 0.9735, 0.6071, 0.4563], ["Zr", 0.4809, 0.101, 0.8867], ["O", 0.2781, 0.1043, 0.8027], ["O", 0.2742, 0.4257, 0.5901], ["O", 0.7583, 0.1617, 0.3553], ["O", 0.81, 0.384, 0.7319]]}, "run_times": ["r²SCAN and HSE06 on the channel's crystal in our DFT code (4 atoms): 11 s on 16 vCPUs (Intel Xeon).", "melt and quench of the insulator on the channel with PET-MAD, 10 runs (285 atoms): 976 to 1,726 s each on 16 vCPUs (AMD EPYC, Intel Xeon).", "r²SCAN relaxation of the stack in our DFT code, 10 runs (375 atoms): 345 to 921 s each on 16 vCPUs (AMD EPYC, Intel Xeon).", "melt, quench and vibrations of the glass with PET-MAD, on its energy's gradient, 6 runs (102 atoms): 3,363 to 4,327 s each on 4 vCPUs (AMD EPYC).", "r²SCAN relaxation of the glass in our DFT code, 6 runs (102 atoms): 132 to 402 s each on 16 vCPUs (AMD EPYC).", "levels of the glass in our DFT code, once with HSE06 and twice with dielectric-dependent PBE0, 6 runs (102 atoms): 235 to 548 s each on 16 vCPUs (AMD EPYC)."]}